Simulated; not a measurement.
{"formula": "Bi3GaO6", "space_group": "P2_1/c", "property": "effective masses", "method": {"name": "r²SCAN without spin–orbit coupling or phonons, as the bare bands' conductivity masses, averaged over each edge's carriers at 300 K", "program": "The DFT code and BoltzTraP2 26.3.1", "known_error": "Without spin–orbit coupling, masses in compounds of Tl, Pb, Bi, Po or At can be far off, and in our tests on two lead chalcogenides were about four times the measured ones or more."}, "notes": ["A carrier's mass is the harmonic mean over directions.", "The distance to the next band is the least at one k-point, among the states within 0.1 eV of the edge.", "Spin–orbit coupling on its heavy atoms can change the masses markedly.", "Coordinates of k are in the reciprocal axes of the conventional cell.", "The remaining notes are on the crystal's structure and ground state.", "With spin–orbit coupling a gap in r²SCAN is usually too narrow, so it needn't be nearer the real one than the gap without."], "caution": "Some of these results are doubtful; see the notes after them.", "structure": {"cell": {"a": 5.528, "b": 6.167, "c": 9.735, "beta": 123.3}, "sites": [["Bi", "2a", 0, 0, 0], ["Bi", "4e", 0.224, 0.038, 0.7351], ["Ga", "2d", 0.5, 0, 0.5], ["O", "4e", 0.1436, 0.157, 0.4604], ["O", "4e", 0.2692, 0.7195, 0.4229], ["O", "4e", 0.4046, 0.0608, 0.2731]], "relaxed_in": "r²SCAN", "starting_structure": "a calculated one from the Alexandria database"}, "values": {"electron_mass_mₑ": 0.91, "electron_masses_by_direction_mₑ": {"at 16° from c": 0.51, "at 16° from the normal to the bc plane": 1.2, "along b": 2.1}, "electron_density_of_states_mass_mₑ": 2.9, "effective_density_of_conduction_states_at_300_K_per_cm3": 1.2e+20, "conduction_bottom_at": "near k = (0.43, 0.33, 0)", "distance_to_the_next_conduction_band_eV": 0.0, "hole_mass_mₑ": 3.0, "hole_masses_by_direction_mₑ": {"along b": 2.0, "at 15° from a": 3.2, "at 15° from the normal to the ab plane": 5.2}, "hole_density_of_states_mass_mₑ": 9.7, "effective_density_of_valence_states_at_300_K_per_cm3": 7.6e+20, "valence_top_at": "near k = (0.5, 0.43, 0)", "distance_to_the_next_valence_band_eV": 0.0}, "ground_state": {"method": "r²SCAN", "program": "dft", "energy_above_hull_meV_per_atom": 116, "magnetic_order": "none"}, "notes_on_the_results": {"notes": ["A check of the slopes at some points suggests that the interpolation makes the holes about 9% too heavy.", "The remaining notes are on the crystal's structure and ground state.", "Another structure of this formula, one from Alexandria in space group Cmc2_1, lies 58 meV per atom below the crystal.", "Without spin–orbit coupling, a wide gap in r²SCAN of an oxide of Bi is typically within about 10% of the measured edge of absorption."]}, "run_times": {"this_property": ["r²SCAN single point with band energies, 6 runs (20 atoms, 36 k-points): from 10 s (bands at 63 k-points) to 25 s (bands at 259 k-points) on 16 vCPUs (AMD EPYC), summing to 1.8 min.", "r²SCAN single point with band energies (20 atoms, 36 k-points, bands at 2 k-points): 13 s on 4 vCPUs (AMD EPYC).", "BoltzTraP2, band interpolation and Boltzmann transport (20 atoms, 6 bands, 733 irreducible k-points): 42 s on 4 vCPUs (AMD EPYC).", "Together these used 33 vCPU-minutes."]}}